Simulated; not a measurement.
{"formula": "Rb3CaCe2Se6", "space_group": "C2/m", "property": "relaxed structure and formation energy", "method": {"name": "r²SCAN+rVV10", "program": "dft", "known_error": "On compounds with a large volume per atom in our tests, it missed measured formation enthalpies by 0.06 eV per atom and volumes by 1.7% on average. Its competing phases and elements may have used any of our builds. Put on one zero, their energies agreed within 0.13 meV per atom in nine of ten, but about one magnetic run in fifty ended in another state."}, "notes": ["A learned potential took the relaxation's first steps, and DFT finished it. No distortion of lower symmetry was looked for, except any that an order of spins or orbitals brings, so the crystal may be unstable against one.", "The hull is built from a list of measured and predicted phases of these elements, in the same method. Most of those were relaxed by a learned potential and then loosely by DFT, which in a few left the potential's cell as it was.", "The states at the Fermi level are averaged over about 0.1 eV.", "A label such as Rb1 counts that element's sites, in the structure's order.", "The formation energy is relative to bcc Rb, fcc Ca, fcc Ce and trigonal Se.", "Our list of phases has no other structure of this formula, so none was compared.", "r²SCAN leaves the 4f electron of trivalent Ce at the Fermi level, which can make an insulator a metal. A partly filled 4f shell has several states in r²SCAN, and a calculation can end in one that is up to 0.1 eV per atom above the lowest.", "r²SCAN+rVV10 can give a metal moments that are too large, or that the real one lacks, and can choose the wrong order.", "The moment on Ce is the spin alone, without the orbital moment, which opposes the spin and is usually larger."], "caution": "Some of these results are doubtful; see the notes after them.", "structure": {"cell": {"a": 7.48, "b": 12.963, "c": 8.244, "beta": 107.63}, "sites": [["Rb", "2a", 0, 0, 0], ["Rb", "4g", 0, 0.3367, 0], ["Ca", "2d", 0, 0.5, 0.5], ["Ce", "4h", 0, 0.167, 0.5], ["Se", "4i", 0.2258, 0, 0.6987], ["Se", "8j", 0.2371, 0.3293, 0.7]], "relaxed_in": "r²SCAN+rVV10", "before_relaxation": {"source": "a calculated one from the Alexandria database", "space_group": "C2/m", "cell": {"a": 7.566, "b": 13.104, "c": 8.344, "beta": 107.58}, "sites": [["Rb", "2a", 0, 0, 0], ["Rb", "4g", 0, 0.3362, 0], ["Ca", "2d", 0, 0.5, 0.5], ["Ce", "4h", 0, 0.1669, 0.5], ["Se", "4i", 0.2234, 0, 0.6964], ["Se", "8j", 0.2369, 0.3289, 0.6973]]}}, "values": {"formation_energy_eV_per_atom": -1.937, "energy_above_hull_meV_per_atom": 0, "cohesive_energy_eV_per_atom": 4.4, "band_gap_eV": 0.0, "states_at_fermi_level_per_eV_per_atom": 0.91, "unenhanced_sommerfeld_coefficient_mJ_per_K2_per_mol_of_atoms": 2.15, "density_g_per_cm3": 4.58, "volume_Å3_per_atom": 31.74, "magnetic_order": "antiferromagnetic", "kind_of_order_is_decided_in_this_method": false, "net_moment_μB_per_formula_unit": 0.0, "dimensions_of_bonding": 3, "is_polar": false, "nearest_neighbours_Å": {"Ce–Se": 2.92, "Ca–Se": 2.99, "Rb–Se": 3.4}, "neighbours": {"Rb1": "6 Se (2 at 3.40 and 4 at 3.45 Å) [RbSe₆ octahedron, angles 77 to 103°]", "Rb2": "6 Se (2 at 3.42, 2 at 3.43 and 2 at 3.45 Å) [RbSe₆ octahedron, angles 77 to 104°]", "Ca": "6 Se (2 at 2.99 and 4 at 3.00 Å) [CaSe₆ octahedron, angles 85 to 95°]", "Ce": "6 Se at 2.92 Å [CeSe₆ octahedron, angles 84 to 94°]", "Se1": "2 Ce at 2.92 Å, 1 Ca at 2.99 Å and 3 Rb (1 at 3.40 and 2 at 3.43 Å)", "Se2": "2 Ce at 2.92 Å, 1 Ca at 3.00 Å and 3 Rb (1 at 3.42 and 2 at 3.45 Å)"}, "lowest_mixture_of_other_formulas": [{"formula": "Rb4CaCe3Se8", "space_group": "R-3m", "share_of_atoms": 0.889, "formation_energy_eV_per_atom": -1.959, "structure_is_from": "Alexandria"}, {"formula": "CaSe", "space_group": "Fm-3m", "share_of_atoms": 0.056, "formation_energy_eV_per_atom": -2.337, "structure_is_from": "the Materials Project"}, {"formula": "Rb2Se2", "space_group": "Pbam", "share_of_atoms": 0.056, "formation_energy_eV_per_atom": -1.117, "structure_is_by_analogy": true}], "energy_above_that_mixture_meV_per_atom": -4}, "notes_on_the_results": {"notes": ["Through its 6 Se, Ca shares edges with 6 Ce. Through its 6 Se, Ce shares edges with 3 Ca and 3 Ce. That count leaves out Rb.", "The relaxed crystal is itself among the listed phases, one from Alexandria.", "The magnetic order is undecided, since the states that were compared may fill their orbitals differently.", "Any gap is under 0.05 eV. Its Fermi level lies less than 0.1 eV above a gap of about 0.9 eV, with 2 electrons between them for every 24 atoms, and less than 0.1 eV below a gap of about 0.6 eV, with 2 holes between them for every 24 atoms."]}, "run_times": {"relaxation_and_ground_state": ["The learned potential PET-MAD, first guess at the structure, which DFT may not use (12 atoms): 9 s on 4 vCPUs (AMD EPYC).", "r²SCAN+rVV10 single point (12 atoms, 3×3×3 k-mesh, spin-polarised): 35 s on 4 vCPUs (AMD EPYC).", "r²SCAN+rVV10 single point, 16 runs: from 11 s (12 atoms, 120 k-points, light settings) to 4.2 min (24 atoms, 120 k-points, spin-polarised) on 16 vCPUs, summing to 18 min.", "r²SCAN+rVV10 relaxation (12 atoms, 100 k-points, spin-polarised, 4 steps): 55 s on 16 vCPUs (Intel Xeon).", "r²SCAN+rVV10 single point, 2 runs (24 atoms, 60 k-points, spin-polarised, light settings): 1.7 to 1.8 min each on 16 vCPUs (Intel Xeon).", "r²SCAN+rVV10 single point with band energies (24 atoms, 120 k-points, bands at 123 k-points, spin-polarised): 6.2 min on 16 vCPUs (Intel Xeon).", "Together these used 7.7 vCPU-hours."]}}